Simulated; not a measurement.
{"formula": "K3ThCl7", "space_group": "Cm", "property": "electric field gradients and quadrupole couplings", "method": {"name": "r²SCAN+rVV10", "program": "dft", "known_error": "In our tests on 74 crystals, 83 quadrupole couplings of various elements lay typically 10% from the measured ones, and within 25% four times in five, though small ones can be far off."}, "notes": ["The gradients are for atoms at rest. Vzz is the tensor's principal value of largest size. A coupling is the size of eQVzz/h, for the isotope's tabulated quadrupole moment Q (Stone, IAEA, INDC(NDS)-0833, 2021). A site's number counts its element's sites in the structure's order.", "Spin–orbit coupling is left out, which can move the gradients at and beside Th. In our tests it moved some heavy elements' by next to nothing, and Bi's in Bi₂Se₃ by over half.", "We haven't compared a gradient at Th with measurement, so the known error doesn't cover it.", "The remaining notes are on the crystal's structure and ground state.", "The gap of a halide in r²SCAN+rVV10 is typically 25 to 35% too narrow, by our tests."], "caution": "Some of these results are doubtful; see the notes after them.", "values": {"sites": {"K1": {"Vzz_1e21_V_per_m2": 1.41, "asymmetry": 0.63, "isotope": "39K", "quadrupole_coupling_size_MHz": 2.06, "highest_NQR_line_MHz": 1.09}, "K2": {"Vzz_1e21_V_per_m2": 1.74, "asymmetry": 0.56, "isotope": "39K", "quadrupole_coupling_size_MHz": 2.54, "highest_NQR_line_MHz": 1.33}, "Th": {"Vzz_1e21_V_per_m2": 4.4, "asymmetry": 0.09, "isotope": "229Th", "quadrupole_coupling_size_MHz": 331, "highest_NQR_line_MHz": 99.2}, "Cl1": {"Vzz_1e21_V_per_m2": 5.17, "asymmetry": 0.24, "Vzz_axis": "towards a neighbouring Th", "isotope": "35Cl", "quadrupole_coupling_size_MHz": 10.2, "highest_NQR_line_MHz": 5.16}, "Cl2": {"Vzz_1e21_V_per_m2": 4.84, "asymmetry": 0.31, "Vzz_axis": "towards a neighbouring Th", "isotope": "35Cl", "quadrupole_coupling_size_MHz": 9.56, "highest_NQR_line_MHz": 4.86}, "Cl3": {"Vzz_1e21_V_per_m2": 4.33, "asymmetry": 0.8, "Vzz_axis": "towards a neighbouring Th", "isotope": "35Cl", "quadrupole_coupling_size_MHz": 8.56, "highest_NQR_line_MHz": 4.72}, "Cl4": {"Vzz_1e21_V_per_m2": 4.07, "asymmetry": 0.81, "Vzz_axis": "towards a neighbouring Th", "isotope": "35Cl", "quadrupole_coupling_size_MHz": 8.05, "highest_NQR_line_MHz": 4.44}, "Cl5": {"Vzz_1e21_V_per_m2": 4.43, "asymmetry": 0.73, "Vzz_axis": "towards a neighbouring Th", "isotope": "35Cl", "quadrupole_coupling_size_MHz": 8.75, "highest_NQR_line_MHz": 4.75}}}, "structure": {"cell": {"a": 10.406, "b": 9.785, "c": 8.306, "beta": 123.41}, "sites": [["K", "2a", 0, 0, 0], ["K", "4b", 0.0093, 0.2693, 0.5115], ["Th", "2a", 0.4459, 0, 0.9679], ["Cl", "2a", 0.1227, 0, 0.7332], ["Cl", "2a", 0.3506, 0, 0.2207], ["Cl", "2a", 0.6478, 0, 0.8507], ["Cl", "4b", 0.1388, 0.3079, 0.2343], ["Cl", "4b", 0.3631, 0.2349, 0.7501]], "relaxed_in": "r²SCAN+rVV10", "starting_structure": "a calculated one from the Alexandria database"}, "ground_state": {"method": "r²SCAN+rVV10", "program": "dft", "energy_above_hull_meV_per_atom": 32, "magnetic_order": "none"}, "notes_on_the_results": {"notes": ["By Löwdin's projections, Cl1's p orbital along the axis of Vzz holds 1.78 electrons, and the two across it 1.91 each on average; Cl2's p orbital along the axis of Vzz holds 1.78 electrons, and the two across it 1.90 each on average; Cl5's p orbital along the axis of Vzz holds 1.77 electrons, and the two across it 1.89 each on average. These counts move charge from anions to cations, so they compare only between sites with like neighbours, and to about 0.03 electron. In our tests an imbalance of under 0.2 electron followed the gradient poorly.", "Where the asymmetry is near 1, Vzz's sign and axis say little."]}, "run_times": {"this_property": ["r²SCAN+rVV10 single point with electric field gradients (11 atoms, 120 k-points): 16 s on 16 vCPUs (Intel Xeon).", "r²SCAN+rVV10 single point (11 atoms, 120 k-points): 32 s on 16 vCPUs (Intel Xeon).", "Together these used 13 vCPU-minutes."]}}